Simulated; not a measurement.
{"formula": "CrRh4Al3", "space_group": "Pmmm", "property": "electric field gradients and quadrupole couplings", "method": {"name": "r²SCAN", "program": "dft", "known_error": "In our tests on 74 crystals, none a known magnet or with a U, 83 quadrupole couplings lay typically 10% from the measured ones, but small ones can be far off, and in four salts with nearly degenerate d orbitals Fe's Mössbauer splittings were mostly 1.6 to 3 times too large."}, "notes": ["The gradients are for atoms at rest. Vzz is the tensor's principal value of largest size. A coupling is the size of eQVzz/h, for the isotope's tabulated quadrupole moment Q (Stone, IAEA, INDC(NDS)-0833, 2021). A site's number counts its element's sites in the structure's order.", "The gradients are those of the magnetic state, whose order, uneven filling of the orbitals or slight distortion can give a site a gradient or an asymmetry that the structure's symmetry forbids. Where it makes a site's atoms differ, the largest is given. An NQR line leaves out the hyperfine field of that order, which would split it.", "The remaining notes are on the crystal's structure and ground state.", "r²SCAN puts the magnetic metals Cr, Fe and Co too low in energy beside many of their compounds, so one that has been made can seem unstable, most of all where that element is among its competing phases.", "r²SCAN can give a metal moments that are too large, or that the real one lacks, and can choose the wrong order."], "caution": "Some of these results are doubtful; see the notes after them.", "structure": {"cell": {"a": 2.987, "b": 4.234, "c": 8.468}, "sites": [["Cr", "1a", 0, 0, 0], ["Rh", "1f", 0.5, 0.5, 0], ["Rh", "1h", 0.5, 0.5, 0.5], ["Rh", "2s", 0.5, 0, 0.2555], ["Al", "1c", 0, 0, 0.5], ["Al", "2r", 0, 0.5, 0.2478]], "relaxed_in": "r²SCAN", "starting_structure": "a calculated one from the Alexandria database"}, "values": {"sites": {"Cr": {"Vzz_1e21_V_per_m2": 1.02, "asymmetry": 0.5, "isotope": "53Cr", "quadrupole_coupling_size_MHz": 3.69, "highest_NQR_line_MHz": 1.92}, "Rh1": {"Vzz_1e21_V_per_m2": -2.26, "asymmetry": 0.75}, "Rh2": {"Vzz_1e21_V_per_m2": 1.81, "asymmetry": 0.09}, "Rh3": {"Vzz_1e21_V_per_m2": -1.0, "asymmetry": 0.47}, "Al1": {"Vzz_1e21_V_per_m2": 0.38, "asymmetry": 0.88, "Vzz_axis": "along b", "isotope": "27Al", "quadrupole_coupling_size_MHz": 1.35, "highest_NQR_line_MHz": 0.364}, "Al2": {"Vzz_1e21_V_per_m2": 0.33, "asymmetry": 0.4, "Vzz_axis": "along a", "isotope": "27Al", "quadrupole_coupling_size_MHz": 1.18, "highest_NQR_line_MHz": 0.344}}}, "ground_state": {"method": "r²SCAN", "program": "dft", "energy_above_hull_meV_per_atom": 4, "magnetic_order": "antiferromagnetic"}, "notes_on_the_results": {"notes": ["By Löwdin's projections, Al1's p orbital along the axis of Vzz holds 0.72 electrons, and the two across it 0.73 each on average; Al2's p orbital along the axis of Vzz holds 0.71 electrons, and the two across it 0.76 each on average. These counts move charge from anions to cations, so they compare only between sites with like neighbours, and to about 0.03 electron. In our tests an imbalance of under 0.2 electron followed the gradient poorly.", "At Cr, Rh1, Rh2 and Rh3, a coarser mesh of k-points may change the gradient by up to a quarter, or by 0.04 × 10²¹ V/m² where it is small.", "Where the asymmetry is near 1, Vzz's sign and axis say little."]}, "run_times": {"this_property": ["r²SCAN single point with electric field gradients, 2 runs (16 atoms, spin-polarised): 19 s (420 k-points) and 38 s (864 k-points) on 16 vCPUs (AMD EPYC).", "r²SCAN single point (16 atoms, 420 k-points, spin-polarised): 25 s on 16 vCPUs (AMD EPYC).", "Together these used 22 vCPU-minutes."]}}